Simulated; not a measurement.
{"formula": "SrPd4Pt2", "space_group": "I4/mmm", "property": "relaxed structure and formation energy", "method": {"name": "r²SCAN", "program": "dft", "known_error": "On alloys and other crystals with few anions or none in our tests, it missed measured formation enthalpies by 0.05 eV per atom and volumes by 1.5% on average. Its competing phases and elements may have used any of our builds. Put on one zero, their energies agreed within 0.13 meV per atom in nine of ten, but about one magnetic run in fifty ended in another state."}, "notes": ["A learned potential took the relaxation's first steps, and DFT finished it. No distortion of lower symmetry was looked for, except any that an order of spins or orbitals brings, so the crystal may be unstable against one.", "The values with spin–orbit coupling rest on a further run, with no atom moved. All the others leave it out.", "The hull is built from a list of measured and predicted phases of these elements, in the same method. Most of those were relaxed by a learned potential and then loosely by DFT, which in a few left the potential's cell as it was.", "In our tests the cohesive energies of 22 transition metals missed by 0.4 eV per atom on average, and a compound carries its elements' errors in proportion.", "The states at the Fermi level are averaged over about 0.1 eV.", "The formation energy is relative to fcc Sr (ferromagnetic in r²SCAN, unlike the real metal; the moments lower that metal by about 8 meV per Sr atom), fcc Pd (ferromagnetic in r²SCAN, unlike the real metal; the moments lower that metal by about 10 meV per Pd atom) and fcc Pt.", "Our list of phases has no other structure of this formula, so none was compared."], "values": {"formation_energy_eV_per_atom": -0.362, "energy_above_hull_meV_per_atom": 71, "cohesive_energy_eV_per_atom": 4.58, "band_gap_eV": 0.0, "states_at_fermi_level_per_eV_per_atom": 1.04, "unenhanced_sommerfeld_coefficient_mJ_per_K2_per_mol_of_atoms": 2.45, "density_g_per_cm3": 12.29, "volume_Å3_per_atom": 17.44, "magnetic_order": "none", "formation_energy_with_spin_orbit_eV_per_atom": -0.361, "band_gap_with_spin_orbit_eV": 0.0, "states_at_fermi_level_with_spin_orbit_per_eV_per_atom": 0.91, "dimensions_of_bonding": 3, "is_polar": false, "nearest_neighbours_Å": {"Pt–Pt": 2.66, "Pd–Pd": 2.73, "Sr–Pd": 2.87}, "neighbours": {"Sr": "12 Pd (4 at 2.87 and 8 at 3.28 Å)", "Pd": "4 Pd (2 at 2.73 and 2 at 2.82 Å), 4 Pt at 2.78 Å and 3 Sr (1 at 2.87 and 2 at 3.28 Å)", "Pt": "2 Pt at 2.66 Å and 8 Pd at 2.78 Å"}, "shortest_distances_of_other_pairs_Å": {"Sr–Pt": 3.64}, "lowest_mixture_of_other_formulas": [{"formula": "Sr2Pd5Pt5", "space_group": "Pmmm", "share_of_atoms": 0.686, "formation_energy_eV_per_atom": -0.537, "structure_is_from": "Alexandria"}, {"formula": "SrPd5", "space_group": "P6/mmm", "share_of_atoms": 0.171, "formation_energy_eV_per_atom": -0.382, "structure_is_from": "the Materials Project"}, {"formula": "Pd", "share_of_atoms": 0.143}], "energy_above_that_mixture_meV_per_atom": 71}, "structure": {"cell": {"a": 6.779, "c": 5.313}, "sites": [["Sr", "2a", 0, 0, 0], ["Pd", "8h", 0.2989, 0.2989, 0], ["Pt", "4d", 0, 0.5, 0.25]], "relaxed_in": "r²SCAN", "before_relaxation": {"source": "a calculated one from the Alexandria database", "space_group": "I4/mmm", "cell": {"a": 6.85, "c": 5.352}, "sites": [["Sr", "2a", 0, 0, 0], ["Pd", "8h", 0.2995, 0.2995, 0], ["Pt", "4d", 0, 0.5, 0.25]]}}, "notes_on_the_results": {"notes": ["No lower state came from starting with parallel or opposed spins."]}, "run_times": {"relaxation_and_ground_state": ["The learned potential PET-MAD, first guess at the structure, which DFT may not use (7 atoms): 16 s on 4 vCPUs (Intel Xeon).", "r²SCAN single point, 15 runs: from 7 s (7 atoms, 256 k-points, light settings) to 28 s (14 atoms, 128 k-points, spin-polarised, light settings) on 4 vCPUs (AMD EPYC), summing to 4.2 min.", "r²SCAN single point (14 atoms, 128 k-points, spin-polarised, light settings): 15 s on 16 vCPUs (AMD EPYC).", "r²SCAN relaxation (7 atoms, 7×7×7 k-mesh, 5 steps): 14 s on 4 vCPUs (AMD EPYC).", "r²SCAN relaxation (7 atoms, 720 k-points, 5 steps): 10 s on 16 vCPUs (AMD EPYC).", "r²SCAN single point with band energies (7 atoms, 360 k-points, bands at 216 k-points): 25 s on 4 vCPUs (AMD EPYC).", "r²SCAN single point with density of states (7 atoms, 6×6×6 k-mesh, 12×12×12 k-mesh for the density of states): 13 s on 4 vCPUs (AMD EPYC).", "r²SCAN+SOC single point with density of states (7 atoms, 6×6×6 k-mesh, 12×12×12 k-mesh for the density of states): 17 s on 16 vCPUs (AMD EPYC).", "Together these used 33 vCPU-minutes."]}}